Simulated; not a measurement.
{"formula": "La2GeSi", "space_group": "Amm2", "property": "electric field gradients and quadrupole couplings", "method": {"name": "r²SCAN", "program": "dft", "known_error": "In our tests on 74 crystals, none a known magnet or with a U, 83 quadrupole couplings lay typically 10% from the measured ones, but small ones can be far off, and in four salts with nearly degenerate d orbitals Fe's Mössbauer splittings were mostly 1.6 to 3 times too large."}, "notes": ["The gradients are for atoms at rest. Vzz is the tensor's principal value of largest size. A coupling is the size of eQVzz/h, for the isotope's tabulated quadrupole moment Q (Stone, IAEA, INDC(NDS)-0833, 2021). A site's number counts its element's sites in the structure's order.", "The gradients are those of the magnetic state, whose order, uneven filling of the orbitals or slight distortion can give a site a gradient or an asymmetry that the structure's symmetry forbids. Where it makes a site's atoms differ, the largest is given. An NQR line leaves out the hyperfine field of that order, which would split it."], "caution": "Some of these results are doubtful; see the notes after them.", "values": {"sites": {"La1": {"Vzz_1e21_V_per_m2": -4.05, "asymmetry": 0.83, "Vzz_axis": "along a", "isotope": "139La", "quadrupole_coupling_size_MHz": 20.2, "highest_NQR_line_MHz": 4.0}, "La2": {"Vzz_1e21_V_per_m2": -2.77, "asymmetry": 0.22, "Vzz_axis": "along a", "isotope": "139La", "quadrupole_coupling_size_MHz": 13.8, "highest_NQR_line_MHz": 2.94}, "Ge": {"Vzz_1e21_V_per_m2": -9.23, "asymmetry": 0.61, "isotope": "73Ge", "quadrupole_coupling_size_MHz": 43.8, "highest_NQR_line_MHz": 7.07}, "Si": {"Vzz_1e21_V_per_m2": -3.8, "asymmetry": 0.65}}}, "structure": {"cell": {"a": 4.063, "b": 4.579, "c": 11.381}, "sites": [["La", "2a", 0, 0, 0], ["La", "2b", 0.5, 0, 0.283], ["Ge", "2a", 0, 0, 0.7113], ["Si", "2b", 0.5, 0, 0.5701]], "relaxed_in": "r²SCAN", "starting_structure": "a guess, made by putting other elements into another crystal's structure, and relaxing or resizing it with learned potentials"}, "ground_state": {"method": "r²SCAN", "program": "dft", "energy_above_hull_meV_per_atom": 25, "magnetic_order": "antiferromagnetic"}, "notes_on_the_results": {"notes": ["At Ge and Si, a coarser mesh of k-points may change the gradient by up to a quarter, or by 0.04 × 10²¹ V/m² where it is small.", "Where the asymmetry is near 1, Vzz's sign and axis say little.", "The remaining notes are on the crystal's structure and ground state.", "Only some starts reach its moments, and DFT often gives such a metal moments that the real one lacks, so this one's may not be real."]}, "run_times": {"this_property": ["r²SCAN single point with electric field gradients, 2 runs (8 atoms, spin-polarised): 65 s (880 k-points) and 1.7 min (1,820 k-points) on 16 vCPUs (Intel Xeon)."]}}